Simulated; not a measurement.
{"formula": "Ca5Mg4", "space_group": "I4/mmm", "property": "plasma frequency and Fermi velocity", "method": {"name": "r²SCAN", "program": "The DFT code and BoltzTraP2 26.3.1", "known_error": "In our tests on 28 metals, its plasma frequencies missed the measured ones by 13% in the median and were mostly too high, most of all in the magnets Fe and FeSn, at 1.7 and 2.6 times the measured."}, "notes": ["BoltzTraP2 interpolated the bands from 468 irreducible k-points. The sums over the Fermi surface are at 300 K, without spin–orbit coupling. The plasma frequency is Drude's, unscreened. All electrons are taken to have one mean free path λ, which isn't calculated. Correlations that make electrons heavier are left out."], "values": {"plasma_frequency_eV": 3.33, "rms_fermi_velocity_1e5_m_per_s": 4.55, "resistivity_times_mean_free_path_1e-16_ohm_m2": 21.8, "lowest_plasma_frequency_eV": 3.21, "highest_plasma_frequency_eV": 3.4, "resistivity_times_mean_free_path_along_best_axis_1e-16_ohm_m2": 21.0, "resistivity_times_mean_free_path_along_worst_axis_1e-16_ohm_m2": 23.7}, "structure": {"cell": {"a": 10.54, "c": 5.219}, "sites": [["Ca", "2a", 0, 0, 0], ["Ca", "8h", 0.3275, 0.3275, 0], ["Mg", "8i", 0.3511, 0, 0]], "relaxed_in": "r²SCAN", "starting_structure": "a calculated one from the Alexandria database"}, "ground_state": {"method": "r²SCAN", "program": "dft", "energy_above_hull_meV_per_atom": 77, "magnetic_order": "none"}, "notes_on_the_results": {"notes": ["The plasma frequency is 3.40 eV in the ab plane and 3.21 along c, with a root mean square of 3.33. On their own k-mesh, these sums have 0.66 states per eV and atom at the Fermi level.", "The resistivity times λ is 21.0 × 10⁻¹⁶ Ω m² in the ab plane and 23.7 along c, with a harmonic mean of 21.8.", "The remaining notes are on the crystal's structure and ground state.", "Another structure of this formula, one from Alexandria in space group C2/m, lies 29 meV per atom below the crystal."]}, "run_times": {"this_property": ["r²SCAN single point with band energies (9 atoms, 160 k-points, bands at 42 k-points): 15 s on 4 vCPUs (Intel Xeon).", "r²SCAN single point with band energies, 6 runs (9 atoms, 160 k-points): from 11 s (bands at 110 k-points) to 21 s (bands at 320 k-points) on 16 vCPUs (Intel Xeon), summing to 91 s.", "BoltzTraP2, band interpolation and Boltzmann transport, 4 runs (9 atoms, 7 bands): from 2 s (42 irreducible k-points) to 4 s (468 irreducible k-points) on 4 vCPUs (AMD EPYC), summing to 12 s.", "Together these used 26 vCPU-minutes."]}}